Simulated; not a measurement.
{"formula": "Sn2WF8", "space_group": "C2/m", "property": "lattice thermal conductivity", "of": {"temperature_K": 300}, "method": {"name": "harmonic phonons by finite displacements in r²SCAN+U+rVV10", "program": "Our DFT code for the forces and phonopy 4.13 for the interpolation, with our own scripts for the force constants and sums", "known_error": "In our tests of r²SCAN, 11 of 136 crystals with a measured structure had an imaginary mode, and in 7 crystals whose lowest mode was at 20i to 73i cm⁻¹, VASP's lay within 9 cm⁻¹ of it."}, "notes": ["Wavevectors q are in the reciprocal axes of the conventional cell.", "The values leave out spin–orbit coupling.", "The remaining notes are on the crystal's structure and ground state.", "The magnetic orders were compared without spin–orbit coupling, which is strong on W, and can change which is lowest.", "r²SCAN+U+rVV10 can choose the wrong magnetic order, or give one to a crystal that really has none."], "caution": "Some of these results are doubtful; see the notes after them.", "values": {"conductivity_W_per_m_K": null}, "structure": {"cell": {"a": 9.408, "b": 7.469, "c": 5.381, "beta": 106.75}, "sites": [["Sn", "4i", 0.3607, 0, 0.6983], ["W", "2a", 0, 0, 0], ["F", "4i", 0.118, 0, 0.7549], ["F", "4i", 0.3948, 0, 0.1004], ["F", "8j", 0.1236, 0.1962, 0.2049]], "relaxed_in": "r²SCAN+U+rVV10 (U = 3 eV on W)", "starting_structure": "a calculated one from the Alexandria database"}, "ground_state": {"method": "r²SCAN+U+rVV10", "program": "our DFT code", "energy_above_hull_meV_per_atom": 9, "magnetic_order": "ferromagnetic", "kind_of_order_is_decided_in_this_method": false}, "notes_on_the_results": {"notes": ["No conductivity was calculated, since the Boltzmann equation needs every phonon to be real.", "There are imaginary modes at 6 of the 6 wavevectors that were calculated. The lowest calculated mode is 531i cm⁻¹ at q = (1, 0, 1/2). It has 96% of its kinetic energy on F. F moves furthest. So the crystal, as calculated, would distort at 0 K.", "In a magnet with a gap, an imaginary mode of over half the spectrum's highest frequency may mean that the electrons' calculated state is itself unstable, or nearly so, to another order of charges or orbitals. Its size may then be far off, and it needn't show that the real crystal distorts.", "The remaining notes are on the crystal's structure and ground state.", "The lowest calculated mixture of competing phases rests on the fitted energy of W, with which that metal's compounds are usually off by 0.1 eV for each of its atoms, and seldom by over 0.3. Alloys and other metal-rich compounds of W are left out in r²SCAN+U+rVV10, and one of them might lower the mixture.", "The magnetic order is undecided, since the lowest states are too close to rank with confidence.", "The gap depends on the order: in r²SCAN+U+rVV10 and on the same k-points, another state, with opposed spins and no net moment, has a gap that is 0.09 eV wider.", "The gap in r²SCAN+U+rVV10 may be too narrow, but a U on Mo or W can also open a gap in a crystal that is really a metal."]}, "run_times": {"this_property": ["Our DFT code, r²SCAN+U+rVV10 single point, 92 runs (spin-polarised): from 11 s (11 atoms, 144 k-points) to 91 s (22 atoms, 72 k-points) on 16 vCPUs (AMD EPYC), summing to 87 min.", "Our DFT code, PBEsol+U single point, 4 runs (11 atoms, spin-polarised): from 7 s (30 k-points, light settings) to 11 s (60 k-points) on 4 vCPUs (AMD EPYC), summing to 35 s.", "Our DFT code, PBEsol+U search for the lowest filling of the orbitals, 2 runs (11 atoms, 12 k-points, spin-polarised, light settings): 4 to 19 s each on 4 vCPUs (AMD EPYC).", "Our DFT code, PBEsol+U relaxation, 3 runs (11 atoms, spin-polarised): from 8 s (60 k-points, 2 steps) to 15 s (224 k-points, 2 steps) on 16 vCPUs (AMD EPYC), summing to 38 s.", "Our DFT code, PBEsol+U single point with band energies, 2 runs (11 atoms, 224 k-points, spin-polarised): 11 s (bands at 21 k-points) and 15 s (bands at 91 k-points) on 16 vCPUs (AMD EPYC).", "Our DFT code, PBEsol+U DFPT permittivity and Born charges with their ground state (11 atoms, 60 k-points, further k-points of its own for the field's response, spin-polarised): 49 s on 16 vCPUs (AMD EPYC).", "phonopy, phonon spectrum and thermal properties from given force constants (11 atoms): 6 s on 4 vCPUs (Intel Xeon).", "phonopy, phonon density of states from given force constants (11 atoms): 3 s on 4 vCPUs (Intel Xeon).", "Together these used 24 vCPU-hours."]}}